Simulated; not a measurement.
{"formula": "Zr2RhGa2", "space_group": "P4/mbm", "property": "Bader charges", "method": {"name": "r²SCAN, with Bader's analysis of the density", "program": "our DFT code", "known_error": "In our tests on over 100 crystals, our DFT code's and VASP's mean charges of an element differed by 0.01 e in the median, and by about 0.3 e at most, in perchlorates, where our DFT code's match a calculation with all the electrons."}, "notes": ["A Bader charge is not an oxidation state: in a salt it's usually smaller, and in an alloy it also counts how the atoms share the space.", "Our own script averages the atoms' charges, and gives any maximum of the density on a bond between two like atoms of a non-metal or metalloid to those atoms.", "Electrons between the atoms, as in an electride, count as an atom's unless the density has a maximum there."], "values": {"mean_charges_e": {"Zr": 1.47, "Rh": -1.22, "Ga": -0.86}, "mean_basin_volumes_Å3": {"Zr": 15.0, "Rh": 22.7, "Ga": 17.7}}, "structure": {"cell": {"a": 6.608, "c": 4.035}, "sites": [["Zr", "4g", 0.1725, 0.6725, 0], ["Rh", "2b", 0, 0, 0.5], ["Ga", "4h", 0.366, 0.866, 0.5]], "relaxed_in": "r²SCAN", "starting_structure": "a calculated one from the Alexandria database"}, "ground_state": {"method": "r²SCAN", "program": "our DFT code", "energy_above_hull_meV_per_atom": 39, "magnetic_order": "none"}, "run_times": {"this_property": ["Our DFT code, r²SCAN single point with Bader charges (10 atoms, 504 k-points): 27 s on 4 vCPUs (AMD EPYC)."]}}